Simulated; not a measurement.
{"reaction": "Ir(hfac)(cod) → Ir(cod) + hfac", "what": "Loss of hfac from (1,5-cyclooctadiene)(hexafluoroacetylacetonato)iridium as a radical, in the gas", "ligands": {"hfac": "hexafluoroacetylacetonato", "cod": "1,5-cyclooctadiene"}, "about": "Each species is calculated as one uncharged molecule in vacuum, in its lowest form found, whatever its form in a real solid, liquid or vapour. Molecules are chosen to fill series, and some have never been made.", "series": ["Loss of X from Ir(cod)X as a radical, in the gas"], "method": {"program": "The DFT code, in Gaussian basis sets, with all electrons and scalar relativity (X2C).", "structures": "Shapes, conformers and spins were searched with the learned potential OrbMol-v2. The lowest few of each spin were then relaxed in PBE0-D3(BJ), which also gave the harmonic vibrations. That used x2c-TZVPPall on C and H, and the energies' basis on other atoms.", "energies": "Single points on those structures, each with a search for lower electronic states, in x2c-TZVPPall (quadruple zeta from K on) with added diffuse functions, and with no counterpoise correction. Open shells are unrestricted, and so is a singlet where that lowers it. Each species has the spin that is lowest in ωB97M-V, which is the main method. ωB97M(2) is a double hybrid. Its second-order term can fail badly for a partly filled d shell, above all in the first row.", "thermal_terms": "An ideal gas at 1 bar, of rigid rotors with PBE0-D3(BJ)'s unscaled harmonic vibrations. The entropy of modes under about 100 cm⁻¹ is damped by Grimme's formula. Only one conformer counts, so entropies and free energies of floppy molecules are rough. All the methods share these terms, and the spin–orbit shift.", "charges_and_bond_orders": "Intrinsic charges and spin populations come from the DFT code's own form of intrinsic atomic orbitals, and bond orders are Wiberg–Mayer indices in similar orbitals.", "spin_orbit_coupling": "Its shift is that of self-consistent two-component PBE0, in a triple-zeta basis with spin–orbit core potentials on heavy atoms. A light degenerate radical has its first-order lowering instead, and a free F, Cl or Br atom has its hydride's shift plus that lowering (an atom's from the DFT code's built-in PBE atom)."}, "check_against_measurements": "This reaction counts as unchecked, as the check had too few cases like it. On 30 measured transition metals' bond enthalpies (nearly all to F, Cl or methyl, and none of them to Zr or Hf), ωB97M-V is off by a mean of 18 kJ/mol (4.8%), and passes the marks that were set beforehand.", "check_of_the_search": "Of 139 random reactions that were searched again, with 2.5 times the effort and other random starts, 0 of 263 species and 2 of 32 saddles came out over 4 kJ/mol lower. The largest fall in a barrier was 41 kJ/mol (13%). The reaction enthalpies moved by a mean of 0.1 kJ/mol (0.04%). That leaves out 1 whose repeat hadn't ended.", "products_less_reactants": {"enthalpy_at_298_K_kJ_per_mol": {"ωB97M-V": 521.8, "PBE0-D3(BJ)": 514.6, "r²SCAN-D4": 523.9, "ωB97M(2)": 544.6}, "agreement": "The 4 values agree on its sign. They span 30 kJ/mol, or 6% of ωB97M-V's.", "its_parts_kJ_per_mol": {"ωB97M-V electronic energy": 544.4, "spin–orbit shift": -5.1, "PBE0-D3(BJ) zero-point energy": -19.5, "heating to 298 K": 2.1}, "PBE0-D3(BJ)_entropy_at_298_K_J_per_mol_K": 235, "ωB97M-V_Gibbs_energy_at_1_bar_kJ_per_mol": {"298 K": 452, "500 K": 402, "700 K": 352}, "D3(BJ)_dispersion's_part_of_PBE0's_value_kJ_per_mol": 19.1}, "the_broken_bond_in_PBE0-D3(BJ)": {"ligand": "hfac", "binds": "by 2 of its 2 possible donor atoms", "distances_Å": {"Ir–O": [2.05, 2.051]}, "sum_of_those_bonds'_orders": 0.7, "ligand's_intrinsic_charge_e": -0.55, "ligand's_Bader_charge_e": -0.69, "electronic_energy_to_part_the_unrelaxed_fragments_kJ_per_mol": 583, "their_relaxation_afterwards_kJ_per_mol": {"the rest": -11, "the ligand": -35}}, "ceilings_on_the_rate": {"method": "A rough ceiling, as no path was searched: the equilibrium constant, times the rate at which the two products would rejoin if every collision of hard spheres 5 Å across did so, and at most kT/h. A barrier to rejoining, a change of spin or the need to line up makes the real rate lower, perhaps by powers of ten. It's the forward rate alone, in the high-pressure limit, so a small molecule at a reactor's pressure can be far slower, and a surface far faster. The rates aren't checked against measurements, and an error of 10 kJ/mol changes one 8-fold at 300 °C. The methods share their entropies, whose error can be tenfold too, and isn't in the spread.", "200 °C": {"log10_of_the_rate_per_s": {"ωB97M-V": -35.5, "PBE0-D3(BJ)": -34.7, "r²SCAN-D4": -35.8, "ωB97M(2)": -38.1}, "spread_across_methods_in_powers_of_ten": 3.3, "in_ωB97M-V": {"set_by": "the products' parting", "ΔH_kJ_per_mol": 521, "log10_of_the_prefactor_of_exp(−ΔH/RT)_per_s": 22.0}}, "300 °C": {"log10_of_the_rate_per_s": {"ωB97M-V": -25.4, "PBE0-D3(BJ)": -24.8, "r²SCAN-D4": -25.6, "ωB97M(2)": -27.5}, "spread_across_methods_in_powers_of_ten": 2.7, "in_ωB97M-V": {"set_by": "the products' parting", "ΔH_kJ_per_mol": 521, "log10_of_the_prefactor_of_exp(−ΔH/RT)_per_s": 22.0}}, "400 °C": {"log10_of_the_rate_per_s": {"ωB97M-V": -18.3, "PBE0-D3(BJ)": -17.8, "r²SCAN-D4": -18.5, "ωB97M(2)": -20.1}, "spread_across_methods_in_powers_of_ten": 2.3, "in_ωB97M-V": {"set_by": "the products' parting", "ΔH_kJ_per_mol": 520, "log10_of_the_prefactor_of_exp(−ΔH/RT)_per_s": 22.0}}}, "species": [{"species": "Ir(hfac)(cod)", "name": "(1,5-cyclooctadiene)(hexafluoroacetylacetonato)iridium", "formula": "C13H13F6IrO2", "spin": "singlet", "spins_tried": ["singlet", "triplet"], "starts_relaxed": {"by the learned potential": 54, "by DFT, until clearly higher": 4}, "in_PBE0-D3(BJ)": {"bonds_to_the_centre": [{"ligand": "hfac", "count": 1, "binds": "by 2 of its 2 possible donor atoms", "distances_Å": {"Ir–O": [2.05, 2.051]}, "sum_of_those_bonds'_orders": 0.7, "ligand's_intrinsic_charge_e": -0.55}, {"ligand": "cod", "count": 1, "binds": "by 4 of its 4 possible donor atoms", "distances_Å": {"Ir–C": [2.086, 2.086, 2.098, 2.098]}, "sum_of_those_bonds'_orders": 2.35, "ligand's_intrinsic_charge_e": -0.15}], "angles_degrees": {"O–Ir–O": [90], "O–Ir–cod": [135]}, "centre's_charge_e": {"intrinsic": 0.71, "Bader": 0.75}, "dipole_moment_D": 2.4, "highest_filled_level_eV": -6.27, "orbital_gap_eV": 3.55, "zero_point_energy_kJ_per_mol": 661.4, "entropy_at_298_K_J_per_mol_K": 609, "strongest_harmonic_infrared_bands_[cm⁻¹,km/mol]": [[1199, 464], [1225, 162], [1239, 503], [1284, 415], [1671, 324]], "atoms_Å": "Ir 0.000 0.000 0.000; F -2.210 -3.753 1.763; C -1.427 -4.015 0.717; F -0.294 -4.550 1.172; F -2.040 -4.932 -0.033; C -1.128 -2.723 -0.055; O -0.554 -1.862 0.657; C -1.502 -2.641 -1.391; C -1.282 -1.517 -2.178; C -1.733 -1.544 -3.645; F -2.617 -0.573 -3.871; F -0.688 -1.348 -4.449; F -2.301 -2.701 -3.987; O -0.745 -0.426 -1.862; H -1.987 -3.492 -1.839; C 2.534 1.560 -0.167; C 2.434 1.245 1.327; C 1.315 0.261 1.613; C 0.009 0.652 1.982; C -0.471 2.076 2.085; C -0.075 2.912 0.865; C 0.003 2.062 -0.388; C 1.198 1.475 -0.860; H 2.992 2.543 -0.331; H 3.195 0.832 -0.644; H 3.379 0.826 1.677; H 2.277 2.156 1.907; H 1.636 -0.722 1.947; H -0.561 -0.060 2.576; H -0.108 2.539 3.012; H -1.560 2.049 2.163; H 0.882 3.410 1.029; H -0.806 3.708 0.715; H -0.761 2.265 -1.135; H 1.256 1.286 -1.930"}}, {"species": "Ir(cod)", "name": "(1,5-cyclooctadiene)iridium", "formula": "C8H12Ir", "spin": "doublet", "⟨S²⟩_in_ωB97M-V": 0.758, "spins_tried": ["doublet", "quartet"], "starts_relaxed": {"by the learned potential": 46, "by DFT, until clearly higher": 2}, "in_PBE0-D3(BJ)": {"bonds_to_the_centre": [{"ligand": "cod", "count": 1, "binds": "by 4 of its 4 possible donor atoms", "distances_Å": {"Ir–C": [2.071, 2.071, 2.076, 2.076]}, "sum_of_those_bonds'_orders": 2.64, "ligand's_intrinsic_charge_e": -0.36}], "centre's_charge_e": {"intrinsic": 0.36, "Bader": 0.21}, "centre's_intrinsic_spin_population": 0.77, "dipole_moment_D": 0.17, "highest_filled_level_eV": -4.31, "orbital_gap_eV": 2.79, "zero_point_energy_kJ_per_mol": 474.8, "entropy_at_298_K_J_per_mol_K": 383, "strongest_harmonic_infrared_bands_[cm⁻¹,km/mol]": [[387, 34], [3019, 80], [3063, 71], [3108, 66], [3117, 54]], "atoms_Å": "Ir 0.000 0.000 0.000; C 2.768 0.505 0.814; C 1.932 1.067 1.983; C 0.456 0.720 1.887; C -0.498 1.578 1.253; C -0.142 2.872 0.560; C 1.035 2.747 -0.432; C 1.162 1.361 -1.040; C 1.993 0.344 -0.472; H 3.146 -0.483 1.089; H 3.653 1.137 0.660; H 2.336 0.684 2.922; H 2.038 2.153 2.032; H 0.074 0.077 2.680; H -1.521 1.530 1.624; H 0.078 3.660 1.291; H -1.031 3.201 0.017; H 1.973 3.004 0.065; H 0.905 3.484 -1.226; H 1.001 1.306 -2.117; H 2.407 -0.391 -1.161"}}, {"species": "hfac", "name": "the neutral radical of the hexafluoroacetylacetonato ligand", "formula": "C5HF6O2", "smiles": "[O]C(=CC(=O)C(F)(F)F)C(F)(F)F", "spin": "doublet", "⟨S²⟩_in_ωB97M-V": 0.775}], "run_times": ["search over shapes, conformers and spins, with the learned potential OrbMol-v2, 3 runs (14 to 35 atoms): 67 to 466 s each on 4 vCPUs (AMD EPYC).", "PBE0-D3(BJ) relaxations and vibrations, in the DFT code (35 atoms): 2,834 s on 16 vCPUs (AMD EPYC).", "single points in four functionals, with PBE0's charges and bond orders, in the DFT code (35 atoms): 496 s on 16 vCPUs (AMD EPYC).", "PBE0-D3(BJ) relaxations and vibrations, in the DFT code, 2 runs (14 to 21 atoms): 222 to 680 s each on 8 vCPUs (AMD EPYC).", "single points in four functionals, with PBE0's charges and bond orders, in the DFT code, 2 runs (14 to 21 atoms): 73 to 420 s each on 8 vCPUs (AMD EPYC).", "PBE0 single points without and with spin–orbit coupling, in the DFT code (35 atoms): 36 s on 16 vCPUs (AMD EPYC).", "PBE0 single points without and with spin–orbit coupling, in the DFT code, 2 runs (14 to 21 atoms): 120 to 154 s each on 8 vCPUs (AMD EPYC).", "PBE0-D3(BJ) single points of the two unrelaxed fragments, in the DFT code (21 atoms): 22 s on 16 vCPUs (AMD EPYC)."]}